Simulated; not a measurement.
{"formula": "BaCaGe", "space_group": "Pnma", "property": "elastic stiffness", "method": {"name": "r²SCAN, from the stresses under strains of about 1% with the atoms relaxed, at 0 K", "program": "dft", "known_error": "In our tests of r²SCAN on semiconductors and insulators without moments, the bulk modulus was typically 6% from the measured one (167 crystals), and the shear modulus 4%, mostly too high (57)."}, "notes": ["The constants are the independent ones, in Voigt's notation, with x along a and y in the plane of a and b.", "The first three moduli are a polycrystal's, as Hill's means of Reuss's and Voigt's bounds, and they give the sound speeds and the Debye temperature. The hydrostatic bulk modulus is a single crystal's, in the limit of zero pressure. The minimum conductivity is Cahill's estimate of what vibrations alone would carry in the same solid fully disordered, at high temperature, and isn't the crystal's.", "An elastically stable crystal can still have unstable vibrations."], "caution": "The crystal's structure or ground state is in some doubt; see the notes after the results.", "values": {"bulk_modulus_GPa": 32.3, "shear_modulus_GPa": 19.7, "young_modulus_GPa": 49.2, "poisson_ratio": 0.25, "elastically_stable": true, "elastic_constants_GPa": {"C11": 58.4, "C12": 15.0, "C13": 23.6, "C22": 61.4, "C23": 23.9, "C33": 46.0, "C44": 26.6, "C55": 18.2, "C66": 23.2}, "density_g_per_cm3": 4.15, "hydrostatic_bulk_modulus_GPa": 32.3, "bulk_modulus_bounds_GPa": [32.3, 32.3], "shear_modulus_bounds_GPa": [19.0, 20.5], "universal_anisotropy_index": 0.4, "bulk_over_shear_modulus": 1.64, "young_moduli_along_x_y_z_GPa": [46.1, 48.8, 30.9], "linear_compressibilities_along_x_y_z_per_TPa": [9.97, 9.25, 11.8], "longitudinal_sound_speed_km_per_s": 3.76, "transverse_sound_speed_km_per_s": 2.18, "mean_sound_speed_km_per_s": 2.42, "debye_temperature_K": 224, "minimum_lattice_thermal_conductivity_W_per_m_K": 0.44}, "structure": {"cell": {"a": 8.599, "b": 5.093, "c": 9.133}, "sites": [["Ba", "4c", 0.0276, 0.25, 0.1766], ["Ca", "4c", 0.1417, 0.25, 0.5759], ["Ge", "4c", 0.2825, 0.25, 0.8931]], "relaxed_in": "r²SCAN", "starting_structure": "a calculated one from the Materials Project"}, "ground_state": {"method": "r²SCAN", "program": "dft", "energy_above_hull_meV_per_atom": 0, "magnetic_order": "none"}, "notes_on_the_results": {"notes": ["The remaining notes are on the crystal's structure and ground state.", "In r²SCAN, a gap as narrow as this crystal's is often half the real one, or less."]}, "run_times": {"this_property": ["r²SCAN relaxation in a fixed cell for the elastic constants, 6 runs (12 atoms, 539 k-points, 4 steps): 1.8 to 2.3 min each on 16 vCPUs (AMD EPYC), summing to 12 min."]}}